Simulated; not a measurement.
{"formula": "AgZn3", "space_group": "Pmmn", "property": "electric field gradients and quadrupole couplings", "method": {"name": "r²SCAN", "program": "dft", "known_error": "In our tests on 74 crystals, 83 quadrupole couplings of various elements lay typically 10% from the measured ones, and within 25% four times in five, though small ones can be far off."}, "notes": ["The gradients are for atoms at rest. Vzz is the tensor's principal value of largest size. A coupling is the size of eQVzz/h, for the isotope's tabulated quadrupole moment Q (Stone, IAEA, INDC(NDS)-0833, 2021). A site's number counts its element's sites in the structure's order."], "caution": "Some of these results are doubtful; see the notes after them.", "structure": {"origin_choice": 2, "cell": {"a": 4.383, "b": 5.573, "c": 4.842}, "sites": [["Ag", "2a", 0.25, 0.25, 0.1569], ["Zn", "2b", 0.25, 0.75, 0.1801], ["Zn", "4e", 0.25, 0.0018, 0.6617]], "relaxed_in": "r²SCAN", "starting_structure": "a calculated one from the Open Quantum Materials Database"}, "values": {"sites": {"Ag": {"Vzz_1e21_V_per_m2": -1.06, "asymmetry": 0.2}, "Zn1": {"Vzz_1e21_V_per_m2": 1.39, "asymmetry": 0.62, "Vzz_axis": "along c", "isotope": "67Zn", "quadrupole_coupling_size_MHz": 4.1, "highest_NQR_line_MHz": 1.16}, "Zn2": {"Vzz_1e21_V_per_m2": 0.9, "asymmetry": 0.18, "Vzz_axis": "at 69° to its shortest bond (to Zn)", "isotope": "67Zn", "quadrupole_coupling_size_MHz": 2.67, "highest_NQR_line_MHz": 0.795}}}, "ground_state": {"method": "r²SCAN", "program": "dft", "energy_above_hull_meV_per_atom": 1, "magnetic_order": "none"}, "notes_on_the_results": {"notes": ["At Ag, a coarser mesh of k-points may change the gradient by up to a quarter, or by 0.04 × 10²¹ V/m² where it is small."]}, "run_times": {"this_property": ["r²SCAN single point with electric field gradients, 2 runs (8 atoms): 11 s (1,540 k-points) and 21 s (3,388 k-points) on 16 vCPUs (AMD EPYC)."]}}